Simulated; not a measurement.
{"formula": "BaPtZnGa", "space_group": "R3m", "property": "relaxed structure and formation energy", "method": {"name": "r²SCAN", "program": "our DFT code", "known_error": "On alloys and other crystals with few anions or none in our tests, it missed measured formation enthalpies by 0.05 eV per atom and volumes by 1.5% on average. Its competing phases and elements may have used any of our builds. Put on one zero, their energies agreed within 0.13 meV per atom in nine of ten, but about one magnetic run in fifty ended in another state."}, "notes": ["A learned potential took the relaxation's first steps, and DFT finished it. No distortion of lower symmetry was looked for, except any that an order of spins or orbitals brings, so the crystal may be unstable against one.", "The values with spin–orbit coupling rest on a further run, with no atom moved. All the others leave it out. In our tests on six compounds, our DFT code and VASP differed by 0.01 eV per atom on average in the coupling's effect on the formation energy.", "The hull is built from a list of measured and predicted phases of these elements, in the same method. Most of those were relaxed by a learned potential and then loosely by DFT, which in a few left the potential's cell as it was.", "In our tests the cohesive energies of 22 transition metals missed by 0.4 eV per atom on average, and a compound carries its elements' errors in proportion.", "The states at the Fermi level are averaged over about 0.1 eV.", "The formation energy is relative to bcc Ba, fcc Pt, hcp Zn and α-Ga.", "Our list of phases has no other structure of this formula, so none was compared."], "values": {"formation_energy_eV_per_atom": -0.673, "energy_above_hull_meV_per_atom": 58, "cohesive_energy_eV_per_atom": 3.68, "band_gap_eV": 0.0, "states_at_fermi_level_per_eV_per_atom": 0.4, "unenhanced_sommerfeld_coefficient_mJ_per_K2_per_mol_of_atoms": 0.95, "density_g_per_cm3": 7.93, "volume_Å3_per_atom": 24.48, "magnetic_order": "none", "formation_energy_with_spin_orbit_eV_per_atom": -0.661, "band_gap_with_spin_orbit_eV": 0.0, "states_at_fermi_level_with_spin_orbit_per_eV_per_atom": 0.42, "dimensions_of_bonding": 3, "is_polar": true, "nearest_neighbours_Å": {"Pt–Ga": 2.55, "Pt–Zn": 2.66, "Ba–Pt": 3.28}, "neighbours": {"Ba": "4 Pt (1 at 3.28 and 3 at 3.59 Å), 4 Zn (1 at 3.28 and 3 at 3.59 Å) and 3 Ga at 3.58 Å", "Pt": "3 Ga at 2.55 Å, 3 Zn at 2.66 Å and 4 Ba (1 at 3.28 and 3 at 3.59 Å)", "Zn": "3 Pt at 2.66 Å, 3 Ga at 2.66 Å and 4 Ba (1 at 3.28 and 3 at 3.59 Å)", "Ga": "3 Pt at 2.55 Å, 3 Zn at 2.66 Å and 3 Ba at 3.58 Å"}, "lowest_mixture_of_other_formulas": [{"formula": "BaPtGa", "space_group": "P2_13", "share_of_atoms": 0.635, "formation_energy_eV_per_atom": -0.92, "structure_is_from": "OQMD"}, {"formula": "BaZn13", "space_group": "Fm-3c", "share_of_atoms": 0.269, "formation_energy_eV_per_atom": -0.216, "structure_is_from": "the Materials Project"}, {"formula": "BaPt2Ga2", "space_group": "P2_1/c", "share_of_atoms": 0.096, "formation_energy_eV_per_atom": -0.92, "structure_is_from": "the Materials Project"}], "energy_above_that_mixture_meV_per_atom": 58}, "structure": {"cell": {"a": 4.414, "c": 17.414}, "sites": [["Ba", "3a", 0, 0, 0], ["Pt", "3a", 0, 0, 0.1884], ["Zn", "3a", 0, 0, 0.8115], ["Ga", "3a", 0, 0, 0.522]], "relaxed_in": "r²SCAN", "before_relaxation": {"source": "a calculated one from the Alexandria database", "space_group": "R3m", "cell": {"a": 4.446, "c": 17.642}, "sites": [["Ba", "3a", 0, 0, 0], ["Pt", "3a", 0, 0, 0.1884], ["Zn", "3a", 0, 0, 0.8083], ["Ga", "3a", 0, 0, 0.5264]]}}, "notes_on_the_results": {"notes": ["No lower state came from starting with parallel spins."]}, "run_times": {"relaxation_and_ground_state": ["The learned potential PET-MAD, first guess at the structure, which DFT may not use (4 atoms): 16 s on 4 vCPUs (AMD EPYC).", "Our DFT code, r²SCAN single point, 4 runs (4 atoms): from 8 s (108 k-points, spin-polarised) to 15 s (320 k-points, spin-polarised, light settings) on 4 vCPUs (AMD EPYC), summing to 43 s.", "Our DFT code, r²SCAN relaxation (4 atoms, 500 k-points, 5 steps): 20 s on 4 vCPUs (AMD EPYC).", "Our DFT code, r²SCAN relaxation (4 atoms, 2,560 k-points, 5 steps): 19 s on 16 vCPUs (AMD EPYC).", "Our DFT code, r²SCAN single point with band energies (4 atoms, 500 k-points, bands at 264 k-points): 17 s on 4 vCPUs (AMD EPYC).", "Our DFT code, r²SCAN single point with density of states (4 atoms, 1,600 k-points): 25 s on 4 vCPUs (AMD EPYC).", "Our DFT code, r²SCAN+SOC single point with density of states (4 atoms, 1,600 k-points): 22 s on 16 vCPUs (AMD EPYC).", "Together these used 19 vCPU-minutes."]}}